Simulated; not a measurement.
{"formula": "Y3Pd8Au", "space_group": "R3m", "property": "Mössbauer parameters", "of": {"nucleus": "197Au"}, "method": {"name": "r²SCAN", "program": "dft", "known_error": "Those of linear gold(I) were 11 to 38% too small, and those of square-planar gold(III) up to 1.9 mm/s off, most of all where the measured one is near zero."}, "notes": ["Spin–orbit coupling is left out, which can move the gradients at and beside Au. In our tests it moved some heavy elements' by next to nothing, and Bi's in Bi₂Se₃ by over half.", "The line was fitted to shifts from −1.47 to +2.45 mm/s, so one outside that range may be further off."], "structure": {"cell": {"a": 5.343, "c": 26.432}, "sites": [["Y", "3a", 0, 0, 0], ["Y", "3a", 0, 0, 0.1322], ["Y", "3a", 0, 0, 0.5239], ["Pd", "3a", 0, 0, 0.3221], ["Pd", "3a", 0, 0, 0.8219], ["Pd", "9b", 0.1664, 0.8336, 0.4063], ["Pd", "9b", 0.1684, 0.8316, 0.9044], ["Au", "3a", 0, 0, 0.6405]], "relaxed_in": "r²SCAN", "starting_structure": "a guess, made by putting other elements into a known structure and scaling its cell"}, "values": {"sites": {"Au": {"isomer_shift_mm_per_s": null, "quadrupole_splitting_mm_per_s": -0.24, "Vzz_1e21_V_per_m2": -2.28, "asymmetry": 0, "Vzz_axis": "along c (towards a neighbouring Y)"}}}, "ground_state": {"method": "r²SCAN", "program": "dft", "energy_above_hull_meV_per_atom": 137, "magnetic_order": "none"}, "notes_on_the_results": {"notes": ["The parameters are for atoms at rest. Velocities are for the γ ray of 77.3 keV. The splitting has the sign of eQVzz, for the ground level's tabulated quadrupole moment Q of +547 mb (Stone, IAEA, INDC(NDS)-0833, 2021).", "At Au the isomer shift comes out as +3.15 mm/s.", "By Löwdin's projections in the DFT code, Au's d orbitals hold 9.70 electrons, and dxy + dx²−y² − (dxz + dyz)/2 − dz² is 0.00, with z along the axis of Vzz. These counts move charge from anions to cations, so they compare only between sites with like neighbours, and to about 0.03 electron. A positive imbalance makes Vzz more positive, but uneven p orbitals, which aren't counted, often outweigh it.", "The isomer shift is against a source in Pt, from the density at the nucleus by a straight line that is fitted to the measured shifts of 12 sites. It misses those by nearly a fifth of their range, so the shift isn't given as a value."]}, "run_times": {"this_property": ["r²SCAN single point with electric field gradients (12 atoms, 864 k-points): 2.1 min on 4 vCPUs (Intel Xeon).", "r²SCAN single point with electric field gradients on a coarser k-mesh as a check (12 atoms, 500 k-points): 88 s on 4 vCPUs (Intel Xeon).", "r²SCAN single point (12 atoms, 500 k-points): 50 s on 4 vCPUs (AMD EPYC).", "Together these used 18 vCPU-minutes."]}}